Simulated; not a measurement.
{"formula": "Ta8CN7", "space_group": "Fm-3m", "property": "pair of antisites", "of": {"defect": "C and N on each other's sites", "charge": 0}, "method": {"name": "r²SCAN supercell, relaxed in a fixed cell", "program": "dft", "known_error": "It wasn't checked against measurement; in seven tests a larger cell changed it by up to 0.34 eV, and may change it by more where the two atoms aren't neighbours or leave their sites."}, "notes": ["An element's sites are numbered in the order in which the structure lists them.", "The values leave out spin–orbit coupling."], "values": {"energy_to_exchange_two_nearby_atoms_eV": null}, "structure": {"cell": {"a": 8.817}, "sites": [["Ta", "8c", 0.25, 0.25, 0.25], ["Ta", "24e", 0.2426, 0, 0], ["C", "4a", 0, 0, 0], ["N", "4b", 0.5, 0.5, 0.5], ["N", "24d", 0, 0.25, 0.25]], "relaxed_in": "r²SCAN", "starting_structure": "an ordered model of a disordered alloy, made by putting other elements into a structure from the Materials Project or the Crystallography Open Database and relaxing it with the learned potential PET-OMat"}, "ground_state": {"method": "r²SCAN", "program": "dft", "energy_above_hull_meV_per_atom": 325, "magnetic_order": "none"}, "notes_on_the_results": {"notes": ["Its energy isn't settled. The crystal itself has a lower form, into which the defect lets it relax. With both atoms back on their own sites, the supercell of 96 atoms relaxes to 52 meV per atom under the crystal, or 5.00 eV in all. There Ta has moved furthest, by 0.25 Å, and to within 0.1 Å the space group is P1. The electrons or holes that it frees crowd the bands of so small a supercell, which can make its energy far too high. In a supercell of 96 atoms that repeats every 10.8 Å, the calculation gave 0.07 eV for the exchange of C–N1 (4.41 Å). The swap is set against the supercell relaxed without it, which lies 5.00 eV under the undistorted crystal. A lone swap's energy in this crystal may be very different, so nothing here counts as a value. A learned potential (PET-OMat) finds the crystal itself ready to distort, as DFT does, so DFT started from the undistorted crystal. Other minima weren't looked for, and one may be lower."]}, "run_times": {"this_property": ["The learned potential PET-OMat, relaxations of a supercell with an antisite pair (96 atoms, 2 defect positions): 44 s on 16 vCPUs (AMD EPYC).", "r²SCAN relaxation in a fixed cell, 3 runs (96 atoms, 3×3×3 k-mesh): from 2.5 min (7 steps) to 9.0 min (17 steps) on 16 vCPUs (AMD EPYC), summing to 17 min.", "r²SCAN single point, 6 runs (96 atoms): from 2.8 min (3×3×3 k-mesh, spin-polarised) to 7.4 min (135 k-points) on 16 vCPUs (AMD EPYC), summing to 27 min.", "r²SCAN single point, 2 runs (16 atoms): 15 s (162 k-points) and 52 s (810 k-points) on 4 vCPUs (AMD EPYC).", "Together these used 12 vCPU-hours.", "Its runs, timed or not, include those on the perfect crystal."]}}